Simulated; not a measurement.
{"formula": "La2Ag3Zn4Ga", "space_group": "P-4m2", "property": "Bader charges", "method": {"name": "r²SCAN, with Bader's analysis of the density", "program": "our DFT code", "known_error": "In our tests on over 100 crystals, our DFT code's and VASP's mean charges of an element differed by 0.01 e in the median, and by about 0.3 e at most, in perchlorates, where our DFT code's match a calculation with all the electrons."}, "notes": ["Sites are numbered by element in the order of the structure's list, and are given only where an element's atoms differ by 0.05 e or more.", "A Bader charge is not an oxidation state: in a salt it's usually smaller, and in an alloy it also counts how the atoms share the space.", "Our own script averages the atoms' charges, and gives any maximum of the density on a bond between two like atoms of a non-metal or metalloid to those atoms.", "Electrons between the atoms, as in an electride, count as an atom's unless the density has a maximum there."], "structure": {"cell": {"a": 4.387, "c": 10.759}, "sites": [["La", "2g", 0, 0.5, 0.2444], ["Ag", "1a", 0, 0, 0], ["Ag", "2g", 0, 0.5, 0.6319], ["Zn", "1c", 0.5, 0.5, 0.5], ["Zn", "1d", 0, 0, 0.5], ["Zn", "2g", 0, 0.5, 0.8705], ["Ga", "1b", 0.5, 0.5, 0]], "relaxed_in": "r²SCAN", "starting_structure": "a calculated one from the Alexandria database"}, "values": {"mean_charges_e": {"La": 1.56, "Ag": -0.74, "Zn": -0.13, "Ga": -0.37}, "charges_of_unlike_sites_e": {"Ag1": -0.6, "Ag2": -0.82, "Zn1": -0.03, "Zn2": -0.02, "Zn3": -0.23}, "mean_basin_volumes_Å3": {"La": 23.7, "Ag": 23.1, "Zn": 17.5, "Ga": 20.3}}, "ground_state": {"method": "r²SCAN", "program": "our DFT code", "energy_above_hull_meV_per_atom": 71, "magnetic_order": "none"}, "run_times": {"this_property": ["Our DFT code, r²SCAN single point with Bader charges (10 atoms, 432 k-points): 41 s on 4 vCPUs (AMD EPYC)."]}}